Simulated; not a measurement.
{"formula": "KLiYF5", "space_group": "P2_1/c", "property": "surface energy and band edges", "of": {"face": "(1 0 0)", "termination": "KF, with F at 1.34 Å beneath it as cut"}, "method": {"name": "r²SCAN on a slab, with HSE06 for the band edges that are marked so", "program": "dft", "known_error": "In our tests on ten faces, ionisation energies were on average 0.4 eV off in HSE06 and 0.8 in r²SCAN, and up to 1.1 and 1.7 too low (MgO), and seven faces' affinities 0.3 and 0.4 eV off on average, and up to 0.9 and 1.2; the surface energy is untested."}, "notes": ["The band edges are the crystal's own, and leave out the face's states in the gap.", "The cut breaks 21.8 K–F (2.69 to 3.10 Å) and 5.5 Y–F (2.32 Å) bonds per nm², for the two new faces together.", "The slab is bare and stoichiometric. A learned potential (PET-OMat) chose its cut and starting positions, from which r²SCAN relaxed it, with its middle held. A reconstruction may have been missed.", "The remaining notes are on the crystal's structure and ground state.", "The gap of a halide in r²SCAN is typically 25 to 35% too narrow, by our tests."], "caution": "Some of these results are doubtful; see the notes after them.", "values": {"surface_energy_J_per_m2": 0.45, "ionisation_energy_eV": 8.23, "electron_affinity_eV": 0.04, "ionisation_energy_hse06_eV": 9.33, "electron_affinity_hse06_eV": -0.23, "filled_surface_states_above_valence_top_eV": 0.23, "tensile_surface_stress_averaged_over_directions_N_per_m": 0.1, "outer_atoms_move_out_from_slab_middle_A": {"K": -0.12, "F": 0.17}}, "structure": {"cell": {"a": 6.447, "b": 11.697, "c": 6.269, "beta": 113.58}, "sites": [["K", "4e", 0.0551, 0.1508, 0.0408], ["Li", "4e", 0.4394, 0.745, 0.5391], ["Y", "4e", 0.3176, 0.5026, 0.18], ["F", "4e", 0.044, 0.5095, 0.8249], ["F", "4e", 0.276, 0.6966, 0.2218], ["F", "4e", 0.2908, 0.175, 0.7834], ["F", "4e", 0.3345, 0.5331, 0.549], ["F", "4e", 0.4619, 0.1058, 0.4627]], "relaxed_in": "r²SCAN", "starting_structure": "a measured one from the Crystallography Open Database", "slab": {"atoms": 96, "thickness_A": 17.7, "surface_cell": {"a": 6.27, "b": 11.7, "gamma": 90.0}}}, "ground_state": {"method": "r²SCAN", "program": "dft", "energy_above_hull_meV_per_atom": 0, "magnetic_order": "none"}, "notes_on_the_results": {"notes": ["The slab's lowest empty level lies 0.6 eV below the crystal's conduction band. It isn't counted as a state of the face, since it is bound by under 0.7 eV, if at all, and so probably spreads into the vacuum.", "The gap is wider than any in our tests, so the band edges may be off by more than in those."]}, "run_times": {"this_property": ["The learned potential PET-OMat, first guess at the structure, which DFT may not use (32 atoms): 15 s on 4 vCPUs (AMD EPYC).", "The learned potential PET-OMat, screening and relaxations of candidate slabs, 3 runs (at most 128 atoms): from 94 s (1 face) to 10 min (13 faces) on 16 vCPUs, summing to 15 min.", "r²SCAN relaxation in a fixed cell, 8 runs (cell with vacuum): from 16 s (32 atoms, 9 k-points, 6 steps) to 2.3 min (160 atoms, 6 k-points, 4 steps) on 16 vCPUs (Intel Xeon), summing to 8.2 min.", "r²SCAN single point, 13 runs: from 9 s (32 atoms, 16 k-points, cell with vacuum) to 2.4 min (160 atoms, 6 k-points, cell with vacuum) on 16 vCPUs, summing to 10 min.", "r²SCAN single point, 3 runs (32 atoms): from 40 s (30 k-points) to 94 s (4 k-points, cell with vacuum) on 4 vCPUs (Intel Xeon), summing to 3.8 min.", "r²SCAN single point with band energies, 4 runs (cell with vacuum): from 57 s (64 atoms, 16 k-points, bands at 20 k-points) to 4.4 min (160 atoms, 6 k-points, bands at 17 k-points) on 16 vCPUs (Intel Xeon), summing to 9.7 min.", "r²SCAN single point with band energies, 2 runs (32 atoms, bands at 1 k-point): 31 s (18 k-points) and 62 s (12 k-points) on 4 vCPUs (Intel Xeon).", "HSE06 single point with band energies (32 atoms, 12 k-points, bands at 3 k-points): 29 s on 16 vCPUs (Intel Xeon).", "HSE06 single point, 4 runs (cell with vacuum): from 25 s (32 atoms, 4 k-points) to 2.5 min (96 atoms, 2 k-points) on 16 vCPUs (Intel Xeon), summing to 5.2 min.", "Together these used 13 vCPU-hours.", "These runs were for 4 cuts of its faces together."]}}